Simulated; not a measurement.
{"formula": "MnAu6Zn5", "space_group": "P2/m", "property": "Mössbauer parameters", "of": {"nucleus": "197Au"}, "method": {"name": "r²SCAN", "program": "dft", "known_error": "Those of linear gold(I) were 11 to 38% too small, and those of square-planar gold(III) up to 1.9 mm/s off, most of all where the measured one is near zero. These runs use the DFT code's usual PAW data, as the ground state did."}, "notes": ["The hyperfine field rests on the calculated magnetic order, leaves out its orbital and dipolar parts, which can be as large, and isn't given as a value. It has hardly been tested at this nucleus, and may be several times off.", "Spin–orbit coupling is left out, which can move the gradients at and beside Au. In our tests it moved some heavy elements' by next to nothing, and Bi's in Bi₂Se₃ by over half.", "The gradients are those of the magnetic state, whose order, uneven filling of the orbitals or slight distortion can give a site a gradient or an asymmetry that the structure's symmetry forbids.", "The line was fitted to shifts from −1.47 to +2.45 mm/s, so one outside that range may be further off.", "The remaining notes are on the crystal's structure and ground state.", "r²SCAN can give a metal moments that are too large, or that the real one lacks, and can choose the wrong order."], "caution": "Some of these results are doubtful; see the notes after them.", "structure": {"cell": {"a": 4.462, "b": 6.366, "c": 7.012, "beta": 108.19}, "sites": [["Mn", "1a", 0, 0, 0], ["Au", "2j", 0.5, 0.2574, 0], ["Au", "4o", 0.1719, 0.2492, 0.3399], ["Zn", "1b", 0, 0.5, 0], ["Zn", "2m", 0.3367, 0, 0.6771], ["Zn", "2n", 0.3323, 0.5, 0.6685]], "relaxed_in": "r²SCAN", "starting_structure": "a calculated one from the Alexandria database"}, "values": {"sites": {"Au1": {"isomer_shift_mm_per_s": null, "quadrupole_splitting_mm_per_s": 0.34, "Vzz_1e21_V_per_m2": 3.18, "asymmetry": 0.3, "Vzz_axis": "at 36° to its shortest bond (to Zn)", "contact_hyperfine_field_T": null}, "Au2": {"isomer_shift_mm_per_s": null, "quadrupole_splitting_mm_per_s": 0.3, "Vzz_1e21_V_per_m2": 2.73, "asymmetry": 0.51, "Vzz_axis": "at 72° to its shortest bond (to Zn)", "contact_hyperfine_field_T": null}}}, "ground_state": {"method": "r²SCAN", "program": "dft", "energy_above_hull_meV_per_atom": 10, "magnetic_order": "antiferromagnetic"}, "notes_on_the_results": {"notes": ["The parameters are for atoms at rest. Velocities are for the γ ray of 77.3 keV. The splitting has the sign of eQVzz, for the ground level's tabulated quadrupole moment Q of +547 mb (Stone, IAEA, INDC(NDS)-0833, 2021). A site's number counts its element's sites in the structure's order.", "At Au1 the isomer shift comes out as +2.53 mm/s.", "At Au1, a coarser mesh of k-points changes the quadrupole splitting by 0.05 mm/s.", "At Au1 the calculation gives a contact hyperfine field of size 78.5 T.", "At Au2 the isomer shift comes out as +2.14 mm/s.", "At Au2, a coarser mesh of k-points changes the quadrupole splitting by 0.04 mm/s.", "At Au2 the calculation gives a contact hyperfine field of size 40.6 T.", "By Löwdin's projections in the DFT code, Au1's d orbitals hold 9.77 electrons, and dxy + dx²−y² − (dxz + dyz)/2 − dz² is −0.01, with z along the axis of Vzz; Au2's d orbitals hold 9.78 electrons, and dxy + dx²−y² − (dxz + dyz)/2 − dz² is −0.01, with z along the axis of Vzz. These counts move charge from anions to cations, so they compare only between sites with like neighbours, and to about 0.03 electron. A positive imbalance makes Vzz more positive, but uneven p orbitals, which aren't counted, often outweigh it.", "The isomer shift is against a source in Pt, from the density at the nucleus by a straight line that is fitted to the measured shifts of 12 sites. It misses those by nearly a fifth of their range, so the shift isn't given as a value.", "The remaining notes are on the crystal's structure and ground state.", "The crystal's structure is within 0.1 Å of space group Cmmm.", "Against the structure on which the magnetic orders were first compared, the lowest one's relaxation strains the crystal by up to 1.3%."]}, "run_times": {"this_property": ["r²SCAN single point with electric field gradients, 3 runs (24 atoms, 576 k-points, spin-polarised): 2.8 to 6.7 min each on 16 vCPUs (Intel Xeon), summing to 14 min.", "r²SCAN search for the lowest filling of the orbitals with electric field gradients (24 atoms, 576 k-points, spin-polarised): 7.0 min on 16 vCPUs (Intel Xeon).", "r²SCAN single point with electric field gradients on a coarser k-mesh as a check (24 atoms, 240 k-points, spin-polarised): 2.3 min on 16 vCPUs (Intel Xeon).", "r²SCAN single point (24 atoms, 240 k-points, spin-polarised): 1.7 min on 16 vCPUs (AMD EPYC).", "Together these used 6.8 vCPU-hours."]}}